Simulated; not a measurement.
{"material": "amorphous Ta₀.₉Hf₀.₁O₂.₄₅ on Si₃Ge", "family": "amorphous insulators on silicon, germanium and other cubic channels", "design": {"channel": "Si3Ge", "host": "Ta", "guest": "Hf", "share": 0.1, "nitrogen": 0}, "what": "one periodic stack of amorphous Ta₀.₉Hf₀.₁O₂.₄₅ and Si₃Ge(001), with two interfaces", "formula": "Hf3Ta28Ge24O92Si64", "method": "A stack is periodic, with two abrupt interfaces on Si₃Ge(001), and has no native oxide, interlayer, hydrogen or fixed charge. The insulator has just enough extra anions to take the electrons of the faces' cut bonds. The channel is an unstrained, ordered cell of eight atoms, and not a random alloy. The insulator was melted and quenched between the faces by the learned potential PET-MAD, with every mass set to 25 u, under restraints that keep the channel whole, its back bonds free of anions, the anions apart and the film unpolarised. Then r²SCAN relaxed it for up to about eight steps at one k-point, with the channel's inner planes held, and lined up the two sides by the potentials at their atoms. The insulator's edges are medians over 6 cells of the glass alone, which PET-MAD quenched and r²SCAN relaxed. They are from PBE0 with 1/ε∞ of exact exchange, in one snapshot of PET-MAD's zero-point and 300 K vibrations. The channel's edges are HSE06's at r²SCAN's lattice, with the valence edge raised as spin–orbit coupling raises r²SCAN's. The code is our DFT code, but for the channel's lattice and spin–orbit shift and the glass's ε∞, which are VASP's.", "check_against_measurements": {"summary": "This method failed its check, against internal photoemission from one group on 12 channels and photoemission from seven groups on silicon. Between channels, a change in the insulator's conduction edge over the channel's valence edge was 0.68 eV off (root mean square), where 0.5 was allowed and predicting no change gives 0.70. A change of insulator was 0.69 eV off for electrons, against 0.64, and 0.87 for holes, against 0.92. Without silica, both were about twice as far off as predicting no change. Against internal photoemission, the conduction edges of insulators other than silica lay 0.5 eV too low on silicon, on average, and 0.5 eV too high on germanium. Barriers for holes were 0.7 eV too high on average, and Al₂O₃'s and HfO₂'s on silicon 0.9 to 2.3 eV too high. Nine of the alloy channels weren't compared, SiGe among them. The channel's gap, which the barrier for electrons subtracts, is unchecked, as are the density, the permittivity and the bonds.", "properties": {}}, "caveats": ["The potential feels no long-range field, and it sets where the ions near the interface end up, and so the interface's dipole. Melting eight pairs again in r²SCAN moved their mean barriers by up to 0.7 eV, and the standard errors leave that out.", "A stack has a gap if r²SCAN gives it over 0.3 eV at its one k-point. The others are averaged in, and the mean is unsound if they are the majority.", "By our own rule, a cell is partly crystallised if its cations' strongest Bragg peak is over half a perfect crystal's. Glassy ones have 0.15 to 0.4 of it, and some lie between.", "The hybrid's gaps of these glasses can miss those of real films by about 2 eV either way. Silica's is 9.9 eV against a measured 8.9 (Afanas'ev and Stesmans, 2000)."], "against_photoemission": "This very pair wasn't compared. In the check's Ta₂O₅ on Si, the barrier for holes is 0.53 eV above one group's measured value. This design may miss by another amount.", "this_stack": {"electron_barrier_ev": 1.073, "hole_barrier_ev": 3.63, "r2scan_gap_at_one_k_point_ev": 1.028}, "mean_of_all_stacks": {"electron_barrier_ev": 0.896, "hole_barrier_ev": 3.814, "percent_with_a_gap": 100.0}, "partly_crystallised": false, "strongest_bragg_peak_of_the_cations": 0.344, "mean_atom_of_the_channel_faces": {"bonds_to_insulator_anions": 2.062, "bonds_to_insulator_cations": 0.0, "bonds_along_the_face": 0.0, "share_with_under_four_bonds": 0.0}, "largest_force_left_ev_angstrom": 0.233, "quench_ps": 14.1, "structure_from_learned_potential": {"lattice_angstrom": [[10.99, 0.0, 0.0], [0.0, 10.99, 0.0], [0.0, 0.0, 31.948]], "sites_fractional": [["Si", 0.9965, 0.9761, 0.4294], ["Si", 0.2824, 0.2808, 0.4279], ["Si", 0.9653, 0.4668, 0.4325], ["Si", 0.2567, 0.754, 0.4395], ["Si", 0.5193, 0.048, 0.4335], ["Si", 0.7534, 0.2301, 0.4331], ["Si", 0.4721, 0.4916, 0.4317], ["Si", 0.7916, 0.7817, 0.4302], ["Ge", 0.1232, 0.3771, 0.3903], ["Si", 0.3818, 0.1356, 0.3847], ["Ge", 0.124, 0.8547, 0.3879], ["Si", 0.3736, 0.6344, 0.3897], ["Ge", 0.624, 0.3721, 0.3932], ["Si", 0.8844, 0.1208, 0.3887], ["Ge", 0.6214, 0.8794, 0.3943], ["Si", 0.8812, 0.6266, 0.3888], ["Si", 0.0018, 0.2492, 0.345], ["Ge", 0.25, 0.9982, 0.3458], ["Si", 0.9985, 0.7434, 0.3427], ["Ge", 0.2491, 0.5063, 0.3455], ["Si", 0.5052, 0.2566, 0.3432], ["Ge", 0.7501, 0.9995, 0.3458], ["Si", 0.5022, 0.7536, 0.3465], ["Ge", 0.7472, 0.5006, 0.3466], ["Si", 0.1236, 0.1264, 0.301], ["Si", 0.3764, 0.3736, 0.301], ["Si", 0.1236, 0.6264, 0.301], ["Si", 0.3764, 0.8736, 0.301], ["Si", 0.6236, 0.1264, 0.301], ["Si", 0.8764, 0.3736, 0.301], ["Si", 0.6236, 0.6264, 0.301], ["Si", 0.8764, 0.8736, 0.301], ["Si", 0.9986, 0.0014, 0.2589], ["Si", 0.2514, 0.2486, 0.2589], ["Si", 0.9986, 0.5014, 0.2589], ["Si", 0.2514, 0.7486, 0.2589], ["Si", 0.4986, 0.0014, 0.2589], ["Si", 0.7514, 0.2486, 0.2589], ["Si", 0.4986, 0.5014, 0.2589], ["Si", 0.7514, 0.7486, 0.2589], ["Ge", 0.1236, 0.3736, 0.2159], ["Si", 0.3764, 0.1264, 0.2159], ["Ge", 0.1236, 0.8736, 0.2159], ["Si", 0.3764, 0.6264, 0.2159], ["Ge", 0.6236, 0.3736, 0.2159], ["Si", 0.8764, 0.1264, 0.2159], ["Ge", 0.6236, 0.8736, 0.2159], ["Si", 0.8764, 0.6264, 0.2159], ["Si", 0.9986, 0.2486, 0.172], ["Ge", 0.2514, 0.0014, 0.172], ["Si", 0.9986, 0.7486, 0.172], ["Ge", 0.2514, 0.5014, 0.172], ["Si", 0.4986, 0.2486, 0.172], ["Ge", 0.7514, 0.0014, 0.172], ["Si", 0.4986, 0.7486, 0.172], ["Ge", 0.7514, 0.5014, 0.172], ["Si", 0.1236, 0.1264, 0.129], ["Si", 0.3764, 0.3736, 0.129], ["Si", 0.1236, 0.6264, 0.129], ["Si", 0.3764, 0.8736, 0.129], ["Si", 0.6236, 0.1264, 0.129], ["Si", 0.8764, 0.3736, 0.129], ["Si", 0.6236, 0.6264, 0.129], ["Si", 0.8764, 0.8736, 0.129], ["Si", 0.9964, 0.0041, 0.0875], ["Si", 0.2476, 0.252, 0.0854], ["Si", 0.9985, 0.4976, 0.0851], ["Si", 0.2547, 0.7462, 0.0906], ["Si", 0.5046, 0.9969, 0.0881], ["Si", 0.7459, 0.2547, 0.0873], ["Si", 0.4999, 0.5013, 0.0856], ["Si", 0.7527, 0.7455, 0.0842], ["Ge", 0.1163, 0.3695, 0.038], ["Si", 0.3837, 0.1274, 0.0484], ["Ge", 0.1224, 0.8651, 0.0514], ["Si", 0.3789, 0.6348, 0.0457], ["Ge", 0.6183, 0.3721, 0.0409], ["Si", 0.8728, 0.134, 0.0461], ["Ge", 0.6212, 0.8688, 0.0417], ["Si", 0.8766, 0.619, 0.0401], ["Si", 0.9577, 0.2679, 0.9965], ["Ge", 0.2617, 0.9857, 0.012], ["Si", 0.0305, 0.728, 0.0052], ["Ge", 0.2406, 0.5251, 0.002], ["Si", 0.5175, 0.2181, 0.0005], ["Ge", 0.739, 0.0192, 0.0022], ["Si", 0.4662, 0.7782, 0.9988], ["Ge", 0.7517, 0.4852, 0.9927], ["O", 0.4409, 0.9427, 0.8099], ["O", 0.8579, 0.3632, 0.4329], ["Ta", 0.1009, 0.4926, 0.852], ["O", 0.8102, 0.9942, 0.9541], ["O", 0.7539, 0.1552, 0.8849], ["O", 0.437, 0.0569, 0.4768], ["Ta", 0.4101, 0.4102, 0.7262], ["O", 0.7044, 0.4505, 0.7756], ["O", 0.3727, 0.7848, 0.5684], ["O", 0.5987, 0.744, 0.7093], ["Ta", 0.2282, 0.2374, 0.7865], ["O", 0.9109, 0.9934, 0.7559], ["O", 0.9972, 0.7466, 0.8964], ["O", 0.1869, 0.2978, 0.9393], ["Ta", 0.6995, 0.376, 0.7153], ["O", 0.8193, 0.9265, 0.8702], ["Hf", 0.888, 0.2781, 0.8994], ["Ta", 0.1277, 0.8196, 0.8664], ["O", 0.7867, 0.2284, 0.4858], ["O", 0.2381, 0.2078, 0.4701], ["O", 0.7755, 0.217, 0.7292], ["O", 0.6839, 0.5254, 0.9453], ["O", 0.1984, 0.0677, 0.8143], ["O", 0.9724, 0.8264, 0.9748], ["O", 0.7144, 0.8703, 0.6075], ["O", 0.5905, 0.8406, 0.8693], ["Ta", 0.4885, 0.7803, 0.8241], ["O", 0.8574, 0.3622, 0.9735], ["O", 0.2756, 0.4501, 0.8715], ["O", 0.6971, 0.6349, 0.6409], ["O", 0.5191, 0.0679, 0.877], ["O", 0.1879, 0.0621, 0.9714], ["O", 0.3005, 0.8875, 0.4564], ["O", 0.7128, 0.6001, 0.8563], ["Ta", 0.2502, 0.6649, 0.5453], ["O", 0.5724, 0.7974, 0.5187], ["O", 0.3723, 0.3878, 0.4458], ["O", 0.1714, 0.6538, 0.8542], ["O", 0.7105, 0.3854, 0.6567], ["O", 0.237, 0.6874, 0.4859], ["O", 0.7571, 0.7096, 0.4733], ["Ta", 0.8297, 0.3843, 0.5043], ["O", 0.2931, 0.2816, 0.7347], ["O", 0.1307, 0.6361, 0.9844], ["Ta", 0.3795, 0.4344, 0.6113], ["Ta", 0.3383, 0.3458, 0.9221], ["O", 0.3851, 0.3923, 0.6685], ["O", 0.0106, 0.4355, 0.8952], ["O", 0.5038, 0.0376, 0.574], ["O", 0.3123, 0.562, 0.7304], ["O", 0.7642, 0.758, 0.9314], ["O", 0.0677, 0.9622, 0.9048], ["O", 0.1806, 0.4521, 0.6176], ["O", 0.9013, 0.5255, 0.6114], ["Ta", 0.0679, 0.5717, 0.6132], ["O", 0.0514, 0.8773, 0.8191], ["O", 0.7936, 0.384, 0.5613], ["O", 0.3072, 0.974, 0.6276], ["O", 0.6722, 0.6052, 0.5603], ["Ta", 0.082, 0.9958, 0.7745], ["O", 0.0732, 0.6661, 0.7514], ["O", 0.6896, 0.0511, 0.7997], ["O", 0.1398, 0.3605, 0.8137], ["O", 0.9706, 0.5449, 0.8174], ["Ta", 0.6813, 0.0225, 0.8589], ["O", 0.3845, 0.415, 0.7913], ["Hf", 0.5578, 0.8649, 0.5755], ["Ta", 0.6357, 0.6462, 0.7551], ["O", 0.4456, 0.2635, 0.9592], ["O", 0.5488, 0.2955, 0.7274], ["O", 0.9835, 0.1917, 0.9534], ["O", 0.0481, 0.6217, 0.671], ["O", 0.2991, 0.779, 0.6911], ["O", 0.6164, 0.7985, 0.7865], ["O", 0.3657, 0.8812, 0.988], ["Ta", 0.9342, 0.6346, 0.7157], ["O", 0.4903, 0.383, 0.88], ["O", 0.8158, 0.3668, 0.8503], ["O", 0.9733, 0.4747, 0.485], ["O", 0.185, 0.7205, 0.6068], ["O", 0.8886, 0.885, 0.4468], ["O", 0.8581, 0.4836, 0.713], ["Ta", 0.3408, 0.7676, 0.6348], ["O", 0.3259, 0.7441, 0.7913], ["O", 0.6239, 0.1263, 0.9864], ["O", 0.6403, 0.1268, 0.4402], ["O", 0.518, 0.603, 0.7988], ["Ta", 0.8894, 0.8655, 0.9222], ["O", 0.3347, 0.5263, 0.556], ["Ta", 0.24, 0.7139, 0.7428], ["O", 0.0961, 0.161, 0.7556], ["Ta", 0.4271, 0.49, 0.842], ["O", 0.8486, 0.7625, 0.689], ["O", 0.284, 0.8978, 0.8712], ["O", 0.8064, 0.6554, 0.766], ["Ta", 0.7583, 0.0536, 0.7444], ["O", 0.329, 0.4843, 0.9564], ["O", 0.1692, 0.8949, 0.7422], ["Ta", 0.3479, 0.0848, 0.5879], ["Ta", 0.803, 0.5078, 0.8203], ["O", 0.3827, 0.6053, 0.6335], ["O", 0.0224, 0.1897, 0.8761], ["O", 0.511, 0.8195, 0.636], ["Ta", 0.7236, 0.4919, 0.607], ["O", 0.5447, 0.435, 0.6], ["O", 0.7037, 0.478, 0.4887], ["O", 0.4575, 0.6466, 0.8702], ["O", 0.5694, 0.514, 0.718], ["Hf", 0.6238, 0.6683, 0.9102], ["Ta", 0.2606, 0.0403, 0.4822], ["Ta", 0.3679, 0.0498, 0.8488], ["O", 0.2867, 0.1524, 0.894], ["Ta", 0.6934, 0.7974, 0.6616], ["O", 0.25, 0.0392, 0.5413], ["Ta", 0.1296, 0.1237, 0.9196], ["Ta", 0.6319, 0.6414, 0.505], ["O", 0.516, 0.7192, 0.957], ["O", 0.0904, 0.6044, 0.5528], ["O", 0.3459, 0.2527, 0.5987], ["O", 0.0902, 0.0147, 0.4675], ["O", 0.376, 0.1936, 0.8154], ["O", 0.7031, 0.9636, 0.7], ["O", 0.4991, 0.5759, 0.4739]]}, "structure_after_r2scan": {"lattice_angstrom": [[10.99, 0.0, 0.0], [0.0, 10.99, 0.0], [0.0, 0.0, 31.948]], "sites_fractional": [["Si", 0.9953, 0.9751, 0.4273], ["Si", 0.2825, 0.279, 0.4245], ["Si", 0.9659, 0.468, 0.4299], ["Si", 0.2556, 0.7518, 0.4377], ["Si", 0.5176, 0.0487, 0.4299], ["Si", 0.752, 0.2293, 0.431], ["Si", 0.4711, 0.4895, 0.429], ["Si", 0.7903, 0.7808, 0.4286], ["Ge", 0.1228, 0.377, 0.3889], ["Si", 0.3822, 0.1358, 0.382], ["Ge", 0.1229, 0.8526, 0.3871], ["Si", 0.374, 0.6348, 0.3887], ["Ge", 0.6246, 0.3724, 0.3925], ["Si", 0.885, 0.1213, 0.3879], ["Ge", 0.6189, 0.8774, 0.3944], ["Si", 0.8809, 0.6277, 0.3877], ["Si", 0.0009, 0.2489, 0.3441], ["Ge", 0.2494, 0.997, 0.3451], ["Si", 0.9979, 0.7431, 0.3416], ["Ge", 0.2497, 0.5063, 0.3446], ["Si", 0.5066, 0.2582, 0.342], ["Ge", 0.7501, 0.9988, 0.3456], ["Si", 0.5025, 0.7534, 0.3456], ["Ge", 0.7476, 0.5008, 0.3457], ["Si", 0.1236, 0.1264, 0.301], ["Si", 0.3764, 0.3736, 0.301], ["Si", 0.1236, 0.6264, 0.301], ["Si", 0.3764, 0.8736, 0.301], ["Si", 0.6236, 0.1264, 0.301], ["Si", 0.8764, 0.3736, 0.301], ["Si", 0.6236, 0.6264, 0.301], ["Si", 0.8764, 0.8736, 0.301], ["Si", 0.9986, 0.0014, 0.2589], ["Si", 0.2514, 0.2486, 0.2589], ["Si", 0.9986, 0.5014, 0.2589], ["Si", 0.2514, 0.7486, 0.2589], ["Si", 0.4986, 0.0014, 0.2589], ["Si", 0.7514, 0.2486, 0.2589], ["Si", 0.4986, 0.5014, 0.2589], ["Si", 0.7514, 0.7486, 0.2589], ["Ge", 0.1236, 0.3736, 0.2159], ["Si", 0.3764, 0.1264, 0.2159], ["Ge", 0.1236, 0.8736, 0.2159], ["Si", 0.3764, 0.6264, 0.2159], ["Ge", 0.6236, 0.3736, 0.2159], ["Si", 0.8764, 0.1264, 0.2159], ["Ge", 0.6236, 0.8736, 0.2159], ["Si", 0.8764, 0.6264, 0.2159], ["Si", 0.9986, 0.2486, 0.172], ["Ge", 0.2514, 0.0014, 0.172], ["Si", 0.9986, 0.7486, 0.172], ["Ge", 0.2514, 0.5014, 0.172], ["Si", 0.4986, 0.2486, 0.172], ["Ge", 0.7514, 0.0014, 0.172], ["Si", 0.4986, 0.7486, 0.172], ["Ge", 0.7514, 0.5014, 0.172], ["Si", 0.1236, 0.1264, 0.129], ["Si", 0.3764, 0.3736, 0.129], ["Si", 0.1236, 0.6264, 0.129], ["Si", 0.3764, 0.8736, 0.129], ["Si", 0.6236, 0.1264, 0.129], ["Si", 0.8764, 0.3736, 0.129], ["Si", 0.6236, 0.6264, 0.129], ["Si", 0.8764, 0.8736, 0.129], ["Si", 0.9973, 0.0025, 0.0869], ["Si", 0.2506, 0.2492, 0.0852], ["Si", 0.9994, 0.497, 0.0859], ["Si", 0.2504, 0.7494, 0.0898], ["Si", 0.5046, 0.9976, 0.087], ["Si", 0.7488, 0.2502, 0.0871], ["Si", 0.4992, 0.5012, 0.0859], ["Si", 0.7496, 0.7475, 0.0844], ["Ge", 0.1184, 0.3675, 0.0391], ["Si", 0.3848, 0.1264, 0.0456], ["Ge", 0.1186, 0.8659, 0.0478], ["Si", 0.3767, 0.6356, 0.0459], ["Ge", 0.6181, 0.368, 0.0423], ["Si", 0.8726, 0.1275, 0.0437], ["Ge", 0.62, 0.8694, 0.0392], ["Si", 0.8762, 0.62, 0.0423], ["Si", 0.9661, 0.2643, 0.9978], ["Ge", 0.2669, 0.98, 0.0102], ["Si", 0.0184, 0.7284, 0.003], ["Ge", 0.2288, 0.5329, 0.0049], ["Si", 0.5193, 0.2226, 0.9984], ["Ge", 0.7347, 0.0195, 0.998], ["Si", 0.4643, 0.7729, 0.9976], ["Ge", 0.7619, 0.4763, 0.9983], ["O", 0.4371, 0.9747, 0.7993], ["O", 0.861, 0.3619, 0.4313], ["Ta", 0.1055, 0.4995, 0.8497], ["O", 0.7941, 0.9769, 0.9488], ["O", 0.7642, 0.1637, 0.8842], ["O", 0.4338, 0.0564, 0.4729], ["Ta", 0.4305, 0.4129, 0.7293], ["O", 0.7566, 0.3891, 0.775], ["O", 0.3746, 0.7777, 0.5641], ["O", 0.5768, 0.7425, 0.7022], ["Ta", 0.2045, 0.24, 0.784], ["O", 0.9045, 0.9813, 0.75], ["O", 0.9895, 0.7509, 0.8858], ["O", 0.2244, 0.2796, 0.9211], ["Ta", 0.7138, 0.3662, 0.7146], ["O", 0.818, 0.9352, 0.8651], ["Hf", 0.9037, 0.276, 0.9004], ["Ta", 0.1339, 0.8257, 0.8618], ["O", 0.7843, 0.2287, 0.4835], ["O", 0.236, 0.203, 0.4657], ["O", 0.7855, 0.2015, 0.7179], ["O", 0.6952, 0.513, 0.9499], ["O", 0.206, 0.063, 0.8035], ["O", 0.9506, 0.8033, 0.9672], ["O", 0.7128, 0.8685, 0.6035], ["O", 0.5789, 0.8874, 0.86], ["Ta", 0.47, 0.8144, 0.8215], ["O", 0.8668, 0.3607, 0.976], ["O", 0.2998, 0.4605, 0.8637], ["O", 0.6971, 0.6352, 0.6368], ["O", 0.5233, 0.1142, 0.8636], ["O", 0.179, 0.0655, 0.9744], ["O", 0.2994, 0.8827, 0.4566], ["O", 0.658, 0.5643, 0.8455], ["Ta", 0.2508, 0.6552, 0.5426], ["O", 0.5755, 0.7975, 0.5139], ["O", 0.3719, 0.3854, 0.4431], ["O", 0.1772, 0.6578, 0.8525], ["O", 0.7184, 0.3871, 0.655], ["O", 0.2344, 0.6777, 0.483], ["O", 0.7619, 0.7059, 0.4718], ["Ta", 0.8331, 0.3836, 0.5015], ["O", 0.3054, 0.2915, 0.7412], ["O", 0.1202, 0.6364, 0.9835], ["Ta", 0.3827, 0.4321, 0.6126], ["Ta", 0.3553, 0.3812, 0.9207], ["O", 0.3983, 0.402, 0.6702], ["O", 0.0348, 0.4292, 0.8945], ["O", 0.5001, 0.0362, 0.5704], ["O", 0.3193, 0.5576, 0.7331], ["O", 0.7464, 0.7374, 0.914], ["O", 0.0872, 0.9504, 0.9021], ["O", 0.1824, 0.4531, 0.6199], ["O", 0.9038, 0.5236, 0.6104], ["Ta", 0.0688, 0.5704, 0.6123], ["O", 0.0556, 0.8802, 0.814], ["O", 0.7947, 0.3865, 0.559], ["O", 0.3066, 0.9668, 0.6243], ["O", 0.6703, 0.6011, 0.5575], ["Ta", 0.0766, 0.9893, 0.7675], ["O", 0.0691, 0.656, 0.751], ["O", 0.6996, 0.0719, 0.7954], ["O", 0.1293, 0.3776, 0.8069], ["O", 0.9598, 0.5509, 0.823], ["Ta", 0.6838, 0.0416, 0.8539], ["O", 0.4562, 0.4183, 0.792], ["Hf", 0.5572, 0.8644, 0.5702], ["Ta", 0.6262, 0.6798, 0.753], ["O", 0.4531, 0.289, 0.9586], ["O", 0.5594, 0.2901, 0.7218], ["O", 0.0008, 0.2006, 0.9529], ["O", 0.0456, 0.6368, 0.6691], ["O", 0.2972, 0.7723, 0.6867], ["O", 0.6111, 0.8301, 0.7806], ["O", 0.3655, 0.875, 0.9828], ["Ta", 0.9321, 0.6329, 0.7139], ["O", 0.512, 0.4438, 0.8917], ["O", 0.8201, 0.3852, 0.8595], ["O", 0.974, 0.4781, 0.4821], ["O", 0.1859, 0.7191, 0.6025], ["O", 0.8846, 0.8871, 0.4444], ["O", 0.8684, 0.4805, 0.7094], ["Ta", 0.34, 0.7687, 0.6306], ["O", 0.3141, 0.7686, 0.7817], ["O", 0.622, 0.1297, 0.9812], ["O", 0.6392, 0.1261, 0.4376], ["O", 0.498, 0.6428, 0.7928], ["Ta", 0.8709, 0.8481, 0.9146], ["O", 0.3346, 0.5174, 0.5548], ["Ta", 0.2332, 0.7086, 0.7376], ["O", 0.0786, 0.1614, 0.7517], ["Ta", 0.4571, 0.5159, 0.8398], ["O", 0.8309, 0.7564, 0.6913], ["O", 0.3062, 0.879, 0.8546], ["O", 0.7902, 0.6376, 0.7667], ["Ta", 0.7548, 0.0475, 0.739], ["O", 0.3071, 0.5025, 0.9557], ["O", 0.1468, 0.8882, 0.7312], ["Ta", 0.3473, 0.0855, 0.5871], ["Ta", 0.7958, 0.4959, 0.8178], ["O", 0.3853, 0.6067, 0.6299], ["O", 0.0314, 0.1786, 0.8754], ["O", 0.5104, 0.8201, 0.6308], ["Ta", 0.7249, 0.4885, 0.6052], ["O", 0.5464, 0.4313, 0.5992], ["O", 0.7069, 0.4762, 0.4856], ["O", 0.4545, 0.676, 0.8667], ["O", 0.5929, 0.5102, 0.7268], ["Hf", 0.6098, 0.6241, 0.9125], ["Ta", 0.2585, 0.0383, 0.4809], ["Ta", 0.3677, 0.0685, 0.8435], ["O", 0.2942, 0.0727, 0.8972], ["Ta", 0.6855, 0.7985, 0.6576], ["O", 0.2502, 0.0469, 0.5398], ["Ta", 0.1417, 0.1133, 0.9192], ["Ta", 0.6337, 0.6381, 0.5023], ["O", 0.5159, 0.7025, 0.9571], ["O", 0.0919, 0.5925, 0.5519], ["O", 0.3478, 0.2528, 0.5999], ["O", 0.0883, 0.0118, 0.466], ["O", 0.3293, 0.2298, 0.8269], ["O", 0.6941, 0.9562, 0.6949], ["O", 0.5011, 0.5727, 0.4711]]}, "definitions": "The barrier for holes is the channel's valence edge less the insulator's, and that for electrons is the insulator's conduction edge less the channel's. By our own rule, the glass's valence edge passes over one filled level for every 20 anions, which in oxides usually puts it 0.2 to 0.7 eV under the highest, and with nitrogen can put it further. Its conduction edge passes over up to as many empty levels that are spread over fewer than ten atoms.", "run_times": ["r²SCAN and HSE06 on the channel's crystal in our DFT code (8 atoms): 120 s on 16 vCPUs (Intel Xeon).", "melt, quench and vibrations of the glass with PET-MAD, 6 runs (100 atoms): 1,590 to 1,985 s each on 4 vCPUs (AMD EPYC).", "r²SCAN relaxation of the glass in our DFT code, 6 runs (100 atoms): 165 to 435 s each on 16 vCPUs (AMD EPYC, Intel Xeon).", "levels of the glass in our DFT code, once with HSE06 and twice with dielectric-dependent PBE0, 6 runs (100 atoms): 236 to 501 s each on 16 vCPUs (AMD EPYC).", "melt and quench of the insulator on the channel with PET-MAD, 10 runs (211 atoms): 512 to 1,858 s each on 16 vCPUs (AMD EPYC, Intel Xeon).", "r²SCAN relaxation of the stack in our DFT code, 10 runs (211 atoms): 133 to 450 s each on 16 vCPUs (AMD EPYC, Intel Xeon)."]}